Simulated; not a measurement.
{"formula": "Cd2Os2O7", "space_group": "Fd-3m", "property": "magnetic ordering temperature, exchange couplings and magnons", "method": {"name": "r²SCAN linear response, with a classical Monte Carlo", "program": "The DFT code and UppASD 6.0.2", "known_error": "On insulators it came within a fifth of the measured ordering temperature for 10 of 16 in our first test, but within a quarter for only 3 of 11 in a second, where it gave 0.5 to 5 times the measured one."}, "notes": ["The spins are turned slightly, with all the electrons free to relax, and the energy is mapped on E = −Σ J e·e over pairs of unit vectors, so a positive J favours parallel spins.", "The magnons are from linear spin-wave theory without anisotropy.", "The response is on a k-mesh of 64 points, with 452 empty bands and a smearing of 0.05 eV.", "The Curie–Weiss temperature is much rougher than an ordering temperature, and can have the wrong sign where couplings compete.", "A coupling's neighbours are the number of such pairs that an atom of its first site has, on average.", "With the same couplings, quantum spins S would have mean-field and Curie–Weiss temperatures (S + 1)/S times as large as these classical ones.", "An element's sites are numbered as they come in the structure.", "The values leave out spin–orbit coupling.", "The remaining notes are on the crystal's structure and ground state.", "With spin–orbit coupling a gap in r²SCAN is usually too narrow, so it needn't be nearer the real one than the gap without.", "The magnetic orders were compared without spin–orbit coupling, which is strong on Os, and can change which is lowest.", "r²SCAN can choose the wrong magnetic order, or give one to a crystal that really has none."], "caution": "Some of these results are doubtful; see the notes after them.", "structure": {"origin_choice": 2, "cell": {"a": 10.196}, "sites": [["Cd", "16c", 0, 0, 0], ["Os", "16d", 0.5, 0.5, 0.5], ["O", "8a", 0.125, 0.125, 0.125], ["O", "48f", 0.4309, 0.125, 0.125]], "relaxed_in": "r²SCAN", "starting_structure": "a calculated one from the Materials Project"}, "values": {"neel_temperature_K": null, "mean_field_temperature_K": 321, "curie_weiss_temperature_K": -885, "model_keeps_the_order": true, "magnon_bandwidth_meV": 222, "fastest_magnon_speed_km_per_s": 66, "slowest_magnon_speed_km_per_s": 47, "mean_spins_with_what_they_induce_μB": {"Os": 2.19}, "chief_couplings": [{"pair": "Os–Os", "distance_Å": 3.6, "neighbours": 2, "spins": "opposed", "J_meV": -84.2}, {"pair": "Os–Os", "distance_Å": 3.6, "neighbours": 4, "spins": "half opposed", "J_meV": -17.3}, {"pair": "Os–Os", "distance_Å": 6.24, "neighbours": 2, "spins": "parallel", "J_meV": 3.7}, {"pair": "Os–Os", "distance_Å": 6.24, "neighbours": 4, "spins": "parallel", "J_meV": 1.4}, {"pair": "Os–Os", "distance_Å": 6.24, "neighbours": 6, "spins": "67% opposed", "J_meV": -0.1}, {"pair": "Os–Os", "distance_Å": 7.21, "neighbours": 12, "spins": "67% opposed", "J_meV": {"from": -0.5, "to": 0.8}}]}, "measured": ["The measured magnetic order is antiferromagnetic, in an all-in/all-out pattern, down to 4 K, by neutron diffraction, on a powder (Calder et al., Nature Communications, 2016).", "The measured Néel temperature is 227 K, by magnetic susceptibility, on a polycrystal (Hiroi et al., arXiv:1502.00191, 2015).", "A real order can be non-collinear, or repeat over a longer distance than any of the few arrangements that are calculated."], "ground_state": {"method": "r²SCAN", "program": "dft", "energy_above_hull_meV_per_atom": 0, "magnetic_order": "antiferromagnetic"}, "notes_on_the_results": {"notes": ["In this calculation it is an insulator. That is judged on a k-mesh, between whose points so narrow a gap may close. The moment on O2 (0.11 μB) counts as induced, and not as a spin.", "All of one atom's couplings add up to: Os +218 meV. In such a sum each counts as positive where it favours this order. The model fades them out between 7 and 14 Å, and each sum is of the faded ones, though the chief couplings are given whole. Pairs that the crystal's symmetry relates have different couplings in this order, which no Heisenberg model on a rigid lattice would give. The couplings are therefore averaged for all but the magnons, and then add up to: Os +82.9 meV. In the model, parallel spins lie 156 meV per spin above this order, with the structure held.", "This order isn't quite stable in the model, but cooling it in UppASD finds nothing that is lower by a thousandth of its energy.", "In a classical Monte Carlo (UppASD) it orders at 11 K, against 321 K in mean field. Many other orders have almost the same energy, and the order in which the simulated sample began may only be frozen in, so the Monte Carlo's figure is an upper bound.", "The remaining notes are on the crystal's structure and ground state.", "In its magnetic order, a distortion shifts atoms by up to 0.07 Å, which is averaged out in the structure that is given.", "The ground state's band edges weren't searched for again with spin–orbit coupling, so its gap with that may be too wide.", "Without a U, the gap in r²SCAN of a compound with moments on an open d shell can be several times too narrow."]}, "run_times": {"this_property": ["r²SCAN single point (44 atoms, 36 k-points, spin-polarised, light settings): 19 s on 16 vCPUs (AMD EPYC).", "r²SCAN single point with exchange couplings (44 atoms, 64 k-points, spin-polarised): 36 min on 16 vCPUs (AMD EPYC).", "UppASD, classical Heisenberg Monte Carlo temperature scan with the model's ground state and spin waves (8 spins and 744 couplings per cell, supercells of some thousands of spins): 24 s on 16 vCPUs (AMD EPYC).", "Together these used 9.8 vCPU-hours."]}}